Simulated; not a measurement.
{"formula": "CuBS2", "space_group": "P2_1", "property": "surface energy and band edges", "of": {"face": "(0 0 1)", "termination": "CuS, with B at 1.54 Å beneath it as cut"}, "method": {"name": "r²SCAN on a slab, with HSE06 for the band edges that are marked so", "program": "dft", "known_error": "In our tests on ten faces, ionisation energies were on average 0.4 eV off in HSE06 and 0.8 in r²SCAN, and up to 1.1 and 1.7 too low (MgO), and seven faces' affinities 0.3 and 0.4 eV off on average, and up to 0.9 and 1.2; the surface energy is untested."}, "notes": ["The cut breaks 10.7 Cu–S (2.30 Å) bonds per nm², for the two new faces together.", "The slab is bare and stoichiometric. A learned potential (PET-OMat) chose its cut and starting positions, from which r²SCAN relaxed it, with its middle held. A reconstruction may have been missed.", "The remaining notes are on the crystal's structure and ground state.", "r²SCAN puts Cu's and Ag's filled d levels too high, so such a compound's gap is typically 0.6 to 1.1 eV too narrow, and can close."], "caution": "The crystal's structure or ground state is in some doubt; see the notes after the results.", "values": {"surface_energy_J_per_m2": 0.48, "ionisation_energy_eV": 5.33, "electron_affinity_eV": 4.13, "ionisation_energy_hse06_eV": 5.93, "electron_affinity_hse06_eV": 3.95, "gap_at_face_eV": 1.2, "tensile_surface_stress_averaged_over_directions_N_per_m": 0.5, "outer_atoms_move_out_from_slab_middle_A": {"Cu": -0.31, "S": 0.11}}, "structure": {"cell": {"a": 3.927, "b": 4.74, "c": 6.786, "beta": 91.99}, "sites": [["Cu", "2a", 0.2232, 0, 0.1465], ["B", "2a", 0.0788, 0.1446, 0.63], ["S", "2a", 0.1968, 0.3287, 0.3977], ["S", "2a", 0.2686, 0.2554, 0.8613]], "relaxed_in": "r²SCAN", "starting_structure": "a calculated one from the Alexandria database", "slab": {"atoms": 24, "thickness_A": 20.3, "surface_cell": {"a": 3.93, "b": 4.74, "gamma": 90.0}}}, "ground_state": {"method": "r²SCAN", "program": "dft", "energy_above_hull_meV_per_atom": 68, "magnetic_order": "none"}, "notes_on_the_results": {"notes": ["The remaining notes are on the crystal's structure and ground state.", "The crystal lies 68 meV per atom above another structure of this formula, one from the Materials Project in space group I-42d."]}, "run_times": {"this_property": ["The learned potential PET-OMat, first guess at the structure, which DFT may not use (8 atoms): 9 s on 4 vCPUs (AMD EPYC).", "The learned potential PET-OMat, screening and relaxations of candidate slabs, 3 runs (at most 128 atoms): from 28 s (1 face) to 3.8 min (12 faces) on 16 vCPUs (AMD EPYC), summing to 5.5 min.", "r²SCAN relaxation in a fixed cell, 8 runs (cell with vacuum): from 14 s (24 atoms, 12 k-points, 6 steps) to 33 s (40 atoms, 12 k-points, 5 steps) on 16 vCPUs, summing to 2.8 min.", "r²SCAN single point, 12 runs: from 13 s (8 atoms, 120 k-points) to 68 s (24 atoms, 30 k-points, cell with vacuum) on 4 vCPUs (Intel Xeon), summing to 5.5 min.", "r²SCAN single point, 3 runs (40 atoms, 15 k-points, cell with vacuum): 13 to 25 s each on 16 vCPUs, summing to 51 s.", "r²SCAN single point with band energies, 4 runs (cell with vacuum): from 39 s (24 atoms, 30 k-points, bands at 33 k-points) to 98 s (40 atoms, 15 k-points, bands at 22 k-points) on 16 vCPUs (Intel Xeon), summing to 4.2 min.", "r²SCAN single point with band energies, 2 runs (8 atoms, bands at 1 k-point): 9 s (75 k-points) and 23 s (120 k-points) on 4 vCPUs (Intel Xeon).", "HSE06 single point with band energies (8 atoms, 120 k-points, bands at 3 k-points): 32 s on 16 vCPUs (Intel Xeon).", "HSE06 single point, 4 runs (cell with vacuum): from 21 s to 49 s (both of those: 24 atoms, 6 k-points) on 16 vCPUs, summing to 2.6 min.", "Together these used 4.8 vCPU-hours.", "These runs were for 4 cuts of its faces together."]}}